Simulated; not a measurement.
{"material": "amorphous SiO₂/largely crystalline HfO₂ with an oxide layer of 75% Nb and 25% Sc", "family": "dipole layers between amorphous silica and largely crystalline hafnia", "design": {"dopant": "Sc", "codopant": "Nb", "share": 75}, "added_cations_1e14_per_cm2": {"Nb": 5.44, "Sc": 1.81}, "method": "Learned potentials made this structure. NEP89 quenched the two films, and PET-MAD relaxed them, and then, with every mass set to 25 u, melted the middle of the stack at 5000 K, held it at 3200 K for 4.5 ps, cooled it to 1400 K in 9 ps and then to 100 K, and relaxed it. r²SCAN at 500 eV (PAW, Γ point, dipole correction) then relaxed it for up to 12 steps, towards 0.12 eV/Å. Atoms tagged 0 stayed where the potentials put them, and those tagged 2 moved as one body. The undoped stacks' and crystalline oxides' values were calculated beforehand in the DFT code, with the same PAW files. A threshold shift is the vacuum step of a blank, which is the same stack with a layer of HfO₂, less this stack's.", "check_against_measurements": "This method missed its check: for six elements, differences between mean shifts were 0.32 V off, where 0.25 was allowed and predicting no change gives 0.44. That supports a large change's direction, and not its size. The other quantities are unchecked. No measured shift was compared for Nb. Measured with Sc alone, in other stacks: −0.05 V for a whole film of its oxide, with fixed charge taken out (Adachi et al., ECS Transactions 11(4), 157, 2007).", "limits": "There is no silicon channel, gate metal or fixed charge, and the layer was put at the interface by hand. The potentials have no explicit long-range electrostatics. PET-MAD's energies favour large dipoles more than r²SCAN's do, so it probably exaggerates differences between layers. The slab's free faces can set its gap. The melt's height is fixed by an assumed volume for each oxide, which the added thickness mostly repeats.", "note": "This is one small glass. Its step scatters from glass to glass by 0.6 to 1.2 V, depending on the layer, so only the mean of many is a prediction. A state's shares are as the DFT code divides it among the atoms, and another division would give other shares.", "zero_of_the_shifts": "The blank only adds HfO₂ to HfO₂, which should shift nothing, yet its vacuum step lies 0.26 ± 0.05 V from that of the stack with no layer, for an unknown cause. So the zero of these shifts is unsure by about that much, and those from the blank were mostly more negative than the measured ones. This layer's mean shift is negative from the blank and positive from the stack with no layer, so the calculation doesn't show which way it moves a threshold.", "threshold_shift_of_all_cells_V": {"mean": -0.205, "standard_error": 0.066, "cells": 126, "mean_from_the_stack_with_no_layer": 0.056}, "r2SCAN": {"vacuum_step_hafnia_less_silica_eV": -1.23, "slab_gap_eV": 3.528, "highest_filled_state_shares": {"Si": 0.0, "O": 0.95, "Hf": 0.05, "Nb": 0.0, "Sc": 0.0}, "lowest_empty_state_shares": {"Si": 0.0, "O": 0.32, "Hf": 0.03, "Nb": 0.63, "Sc": 0.02}, "threshold_shift_V": -0.565, "largest_force_left_eV_per_angstrom": 0.499, "dopants": {"Nb": {"effective_coordination_number": 4.34, "oxygen_bond_angstrom": 1.912, "share_of_its_oxygens_on_Si": 0.09, "share_of_its_oxygens_on_Hf": 0.61}, "Sc": {"effective_coordination_number": 4.83, "oxygen_bond_angstrom": 2.078, "share_of_its_oxygens_on_Si": 0.3, "share_of_its_oxygens_on_Hf": 0.4}}, "Si_O_Si_bridges": 46, "oxygens_on_one_Si": 4, "O_O_bonds": 0}, "structure_from_the_learned_potentials": {"cell_angstrom": [10.5, 10.5, 29.0], "elements": "Si O O Si O O Si O O O O O O O O O O O Si Si O Si O O O O Si Si O O Si O O Si Si O Si O Si Si O O O O Si Si O O O O O O O Si Si O O O Si Si Si O O Si O O O Si O O O Si O O O O Hf O O O O Hf O O O O Hf O O O O O O Hf O Hf O O Hf O O O O Hf Hf Hf Hf Hf O Hf Hf Hf Hf O Hf Hf Hf O Hf O O O O Hf O Hf O O O O O O O O O O Hf O O Hf O Hf O O Nb O O O O O Nb O O O O O Nb Nb O O Nb O Sc Nb Sc O O O O O", "tags": "00100110100011011001000010011011101100100111100001101101110010010111010111121121111211222212122221221222112121112122112211122111221212221122211211111111111111111111111111", "positions_angstrom": [[9.808, 4.388, 5.817], [6.827, 3.411, 7.611], [7.168, 7.541, 12.84], [0.954, 9.727, 6.264], [6.502, 7.398, 5.268], [4.819, 6.697, 9.736], [2.968, 4.483, 8.929], [2.878, 5.903, 8.173], [8.636, 7.53, 9.593], [0.759, 0.532, 5.279], [5.803, 4.938, 5.82], [9.678, 7.114, 7.272], [5.041, 5.526, 12.087], [4.15, 1.266, 11.392], [9.866, 4.404, 7.432], [3.037, 8.368, 9.006], [9.371, 1.531, 11.696], [4.779, 7.23, 7.105], [6.358, 0.833, 6.252], [8.526, 0.329, 11.009], [8.28, 4.0, 5.423], [10.03, 7.358, 5.709], [0.396, 3.266, 5.324], [7.738, 0.859, 7.151], [6.284, 4.477, 9.98], [0.888, 8.255, 5.583], [6.811, 3.658, 6.014], [10.013, 7.048, 10.349], [2.379, 9.923, 11.037], [4.859, 0.7, 6.968], [0.085, 4.31, 8.883], [2.965, 7.317, 11.45], [6.32, 4.295, 16.632], [3.263, 0.778, 7.403], [5.821, 3.414, 8.858], [3.126, 4.811, 10.521], [3.914, 7.117, 8.448], [10.159, 9.804, 7.286], [5.697, 1.655, 11.146], [6.037, 6.415, 6.464], [4.265, 3.652, 8.43], [9.606, 6.687, 11.86], [5.92, 1.972, 9.577], [1.588, 3.743, 8.636], [3.98, 6.116, 11.024], [0.844, 1.93, 6.129], [7.196, 6.24, 7.622], [6.655, 10.052, 5.271], [10.175, 5.834, 5.142], [1.518, 1.922, 11.1], [7.638, 5.028, 12.142], [2.39, 1.992, 6.692], [0.684, 8.152, 10.302], [2.744, 0.939, 10.614], [7.415, 8.677, 5.666], [8.704, 9.531, 11.895], [10.004, 3.356, 10.064], [3.069, 0.981, 9.014], [9.21, 0.554, 7.798], [8.287, 7.394, 8.04], [0.043, 2.601, 11.411], [6.299, 2.237, 5.408], [8.869, 8.301, 5.021], [2.264, 8.432, 10.458], [10.222, 1.77, 7.329], [6.012, 2.962, 12.097], [6.843, 0.516, 11.426], [6.232, 4.515, 11.601], [7.6, 8.695, 7.308], [8.895, 0.364, 9.405], [2.43, 9.941, 6.932], [8.259, 6.414, 12.726], [8.424, 3.094, 18.752], [4.564, 8.14, 18.176], [6.221, 5.404, 20.314], [6.276, 9.013, 23.968], [6.369, 4.109, 18.717], [6.33, 7.946, 20.065], [2.778, 9.016, 23.97], [0.814, 2.94, 18.439], [9.824, 7.961, 19.89], [7.79, 0.2, 16.182], [7.809, 8.061, 17.929], [4.523, 6.61, 21.965], [1.133, 5.458, 18.287], [0.966, 5.524, 14.701], [4.521, 2.613, 23.541], [9.775, 6.574, 23.926], [1.025, 9.335, 22.156], [2.775, 3.761, 23.979], [9.677, 6.226, 16.681], [6.272, 1.32, 23.912], [6.841, 1.939, 16.677], [2.775, 10.45, 22.436], [1.017, 1.365, 21.956], [6.277, 10.451, 22.439], [4.521, 1.36, 21.956], [1.389, 0.452, 18.011], [9.776, 10.455, 22.442], [9.776, 9.018, 23.974], [9.786, 5.385, 20.144], [4.526, 9.333, 22.15], [8.025, 1.364, 21.96], [4.527, 7.867, 23.546], [1.156, 1.395, 19.847], [7.972, 1.423, 19.821], [1.022, 2.613, 23.546], [2.818, 4.141, 18.716], [6.27, 3.761, 23.969], [1.027, 6.972, 19.748], [8.14, 6.916, 19.847], [9.715, 4.574, 18.154], [8.028, 7.867, 23.547], [1.498, 7.892, 17.821], [6.273, 5.201, 22.445], [2.774, 5.202, 22.452], [4.55, 6.842, 19.821], [4.526, 0.175, 18.47], [1.026, 7.869, 23.551], [9.773, 1.322, 23.917], [4.639, 5.487, 18.252], [2.696, 0.124, 20.258], [6.286, 0.162, 20.339], [9.775, 5.204, 22.453], [8.028, 6.613, 21.964], [2.831, 9.378, 18.353], [9.809, 0.668, 20.275], [6.299, 2.633, 20.105], [8.026, 4.087, 22.159], [8.029, 9.336, 22.154], [2.858, 5.45, 20.264], [2.775, 6.574, 23.922], [7.886, 5.569, 18.304], [2.771, 1.319, 23.907], [1.024, 4.088, 22.164], [6.278, 6.571, 23.917], [6.167, 9.425, 18.66], [1.832, 1.86, 15.434], [4.52, 4.084, 22.154], [8.023, 2.615, 23.546], [9.772, 3.764, 23.978], [4.521, 1.591, 19.86], [2.74, 2.686, 20.142], [1.021, 6.616, 21.968], [4.711, 8.539, 15.677], [8.823, 6.003, 14.224], [6.986, 0.917, 14.399], [5.194, 9.085, 14.028], [3.633, 6.802, 15.629], [2.792, 8.006, 20.007], [0.64, 1.755, 16.652], [3.244, 9.458, 16.27], [4.517, 3.028, 18.405], [9.699, 0.757, 16.024], [8.229, 8.754, 15.247], [8.107, 3.528, 14.549], [6.564, 2.792, 15.059], [10.051, 4.453, 14.425], [0.107, 5.77, 9.562], [6.088, 9.57, 16.565], [4.664, 5.172, 16.086], [10.193, 3.593, 16.201], [1.63, 6.355, 16.463], [8.043, 7.199, 16.303], [7.145, 9.44, 13.189], [4.95, 3.925, 14.677], [2.913, 4.585, 16.631], [7.811, 0.167, 18.264], [6.174, 6.79, 15.92], [0.037, 3.554, 12.785]]}, "structure_after_r2SCAN": {"cell_angstrom": [10.5, 10.5, 29.0], "elements": "Si O O Si O O Si O O O O O O O O O O O Si Si O Si O O O O Si Si O O Si O O Si Si O Si O Si Si O O O O Si Si O O O O O O O Si Si O O O Si Si Si O O Si O O O Si O O O Si O O O O Hf O O O O Hf O O O O Hf O O O O O O Hf O Hf O O Hf O O O O Hf Hf Hf Hf Hf O Hf Hf Hf Hf O Hf Hf Hf O Hf O O O O Hf O Hf O O O O O O O O O O Hf O O Hf O Hf O O Nb O O O O O Nb O O O O O Nb Nb O O Nb O Sc Nb Sc O O O O O", "tags": "00100110100011011001000010011011101100100111100001101101110010010111010111121121111211222212122221221222112121112122112211122111221212221122211211111111111111111111111111", "positions_angstrom": [[9.808, 4.388, 5.817], [6.827, 3.411, 7.611], [7.635, 7.363, 13.221], [0.954, 9.727, 6.264], [6.502, 7.398, 5.268], [4.838, 6.676, 9.723], [2.972, 4.481, 8.928], [2.878, 5.903, 8.173], [8.661, 7.456, 9.598], [0.759, 0.532, 5.279], [5.803, 4.938, 5.82], [9.678, 7.114, 7.272], [5.136, 5.5, 12.069], [4.232, 1.166, 11.367], [9.866, 4.404, 7.432], [3.057, 8.362, 9.019], [9.482, 1.402, 11.676], [4.779, 7.23, 7.105], [6.358, 0.833, 6.252], [8.584, 0.271, 10.953], [8.28, 4.0, 5.423], [10.03, 7.358, 5.709], [0.396, 3.266, 5.324], [7.738, 0.859, 7.151], [6.34, 4.468, 9.958], [0.888, 8.255, 5.583], [6.811, 3.658, 6.014], [10.061, 6.986, 10.329], [2.443, 9.853, 11.07], [4.859, 0.7, 6.968], [0.101, 4.262, 8.869], [3.012, 7.265, 11.458], [7.098, 3.601, 16.484], [3.263, 0.778, 7.403], [5.824, 3.413, 8.85], [3.169, 4.781, 10.521], [3.914, 7.117, 8.448], [10.159, 9.804, 7.286], [5.748, 1.616, 11.073], [6.037, 6.415, 6.464], [4.265, 3.652, 8.43], [9.78, 6.523, 11.833], [5.923, 1.944, 9.51], [1.61, 3.718, 8.622], [4.035, 6.073, 11.026], [0.844, 1.93, 6.129], [7.196, 6.24, 7.622], [6.655, 10.052, 5.271], [10.175, 5.834, 5.142], [1.594, 1.82, 10.99], [7.725, 4.925, 12.17], [2.39, 1.992, 6.692], [0.721, 8.103, 10.287], [2.824, 0.843, 10.597], [7.415, 8.677, 5.666], [8.722, 9.362, 11.649], [10.041, 3.278, 10.041], [3.13, 0.917, 9.008], [9.21, 0.554, 7.798], [8.287, 7.394, 8.04], [0.141, 2.481, 11.341], [6.299, 2.237, 5.408], [8.869, 8.301, 5.021], [2.294, 8.376, 10.475], [10.222, 1.77, 7.329], [6.082, 2.91, 11.989], [6.906, 0.486, 11.363], [6.321, 4.471, 11.583], [7.6, 8.695, 7.308], [8.912, 0.375, 9.371], [2.43, 9.941, 6.932], [8.574, 6.147, 12.838], [9.264, 2.222, 18.622], [5.298, 7.339, 18.028], [7.005, 4.558, 20.133], [7.064, 8.159, 23.787], [7.174, 3.265, 18.55], [7.038, 7.132, 19.966], [3.566, 8.161, 23.789], [1.612, 2.143, 18.254], [10.56, 7.096, 19.732], [8.568, -0.548, 16.017], [8.445, 7.166, 17.912], [5.31, 5.756, 21.785], [1.886, 4.671, 18.114], [1.64, 4.99, 14.523], [5.309, 1.758, 23.361], [10.562, 5.72, 23.746], [1.812, 8.48, 21.976], [3.562, 2.907, 23.798], [10.355, 5.248, 16.429], [7.06, 0.465, 23.732], [7.709, 1.245, 16.586], [3.563, 9.596, 22.256], [1.805, 0.51, 21.776], [7.064, 9.596, 22.259], [5.308, 0.505, 21.775], [2.136, -0.341, 17.838], [10.564, 9.6, 22.262], [10.564, 8.163, 23.794], [10.595, 4.531, 20.001], [5.313, 8.478, 21.97], [8.813, 0.509, 21.78], [5.314, 7.012, 23.366], [1.924, 0.583, 19.661], [8.762, 0.547, 19.638], [1.81, 1.758, 23.366], [3.577, 3.326, 18.526], [7.057, 2.907, 23.789], [1.769, 6.134, 19.607], [8.856, 6.071, 19.7], [10.514, 3.719, 18.018], [8.815, 7.012, 23.366], [2.225, 7.113, 17.702], [7.061, 4.347, 22.265], [3.561, 4.347, 22.271], [5.301, 6.032, 19.669], [5.294, -0.629, 18.291], [1.813, 7.014, 23.371], [10.56, 0.468, 23.736], [5.42, 4.699, 18.074], [3.458, -0.7, 20.081], [7.079, -0.691, 20.148], [10.562, 4.35, 22.272], [8.816, 5.758, 21.784], [3.574, 8.572, 18.25], [10.594, -0.193, 20.096], [7.096, 1.776, 19.906], [8.813, 3.232, 21.979], [8.816, 8.481, 21.973], [3.641, 4.6, 20.084], [3.563, 5.719, 23.742], [8.692, 4.702, 18.179], [3.558, 0.465, 23.727], [1.812, 3.234, 21.984], [7.066, 5.716, 23.736], [6.918, 8.573, 18.478], [2.677, 1.045, 15.304], [5.308, 3.229, 21.974], [8.811, 1.761, 23.366], [10.56, 2.909, 23.798], [5.305, 0.775, 19.675], [3.522, 1.855, 19.941], [1.808, 5.761, 21.788], [5.344, 7.872, 15.452], [9.276, 5.502, 14.195], [7.588, 0.224, 14.286], [5.387, 8.638, 13.813], [4.326, 6.108, 15.453], [3.549, 7.169, 19.881], [1.42, 0.971, 16.448], [3.933, 8.714, 16.192], [5.303, 2.238, 18.23], [10.457, 0.044, 15.758], [9.287, 7.959, 15.555], [8.756, 2.891, 14.394], [7.276, 2.141, 15.01], [10.629, 4.029, 14.493], [0.149, 5.726, 9.519], [6.839, 8.778, 16.305], [5.414, 4.523, 15.989], [10.984, 2.829, 16.018], [2.401, 5.633, 16.302], [8.734, 6.387, 16.22], [7.146, 9.258, 12.891], [5.658, 3.247, 14.609], [3.652, 3.89, 16.465], [8.575, -0.683, 18.045], [6.832, 6.101, 15.754], [0.332, 3.372, 12.698]]}, "run_times": ["melt and quench of 2 cells with the learned potential PET-MAD, 64 runs (170 atoms): 2,147 to 6,907 s each on 4 vCPUs (AMD EPYC, Intel Xeon).", "r²SCAN relaxation, 126 runs (170 atoms): 148 to 974 s each on 16 vCPUs (AMD EPYC, Intel Xeon).", "HSE06 single point, 4 runs (170 atoms): 543 to 800 s each on 16 vCPUs (AMD EPYC, Intel Xeon)."]}